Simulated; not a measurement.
{"formula": "YAg5", "space_group": "C2/m", "property": "orbital make-up of the electronic states", "method": {"name": "r²SCAN, with Löwdin's projections of the states", "program": "our DFT code", "known_error": "In our tests on 61 crystals, our DFT code and VASP agreed within 0.05 eV on a centre and 1 point on a share nine times in ten, but another choice of orbitals often changes a share by 10 to 60% of itself, and typically moves a centre by 0.1 eV, or by 0.3 for an early metal's d and 0.7 for a metal's p."}, "notes": ["Our DFT code projects the states on free atoms' orbitals, made orthogonal by Löwdin's method, and our own script averages over energy, so counts and shares are approximate.", "A shell's centre is the mean energy of the middle 80% of its filled states, over all its element's atoms, and its marks are the means around their 10% and 90% points. Its count includes its share of the bonds, so a formally empty shell has one too.", "Energies are from the Fermi level, and states are counted down to −12 eV, or −17 for Y 4d. A shell may have gaps between its marks, so its centre is a mean and needn't be a level. Weight in a distant band can pull a mark far out, and the centre too.", "Densities of states are of both spins, and are converged to about 5%, except beside narrow peaks and in dips. Those at the Fermi level are averaged over about 0.1 eV, so beside a steep edge they take in its tail.", "The d shell of Y is wide enough to take in part of the neighbours' states, so its weight in the filled states and at the Fermi level can be too high."], "caution": "Some of these results are doubtful; see the notes after them.", "values": {"filled_shells": {"Y 4d": {"electrons_per_atom": 2.2, "centre_eV": -2.51, "lower_mark_eV": -5.9, "upper_mark_eV": -0.2}, "Ag 4d": {"electrons_per_atom": 9.8, "centre_eV": -4.97, "lower_mark_eV": -6.1, "upper_mark_eV": -3.9}}, "states_at_the_fermi_level_per_eV_per_atom": 0.42, "mean_states_per_eV_per_atom_in_ranges_from_the_fermi_level": {"−1.5 to 0 eV": 0.34, "−0.3 to 0 eV": 0.43, "0 to 0.3 eV": 0.43, "0 to 1.5 eV": 0.44}, "shares_at_the_fermi_level_percent": {"Y 4d": 41, "Ag 4d": 10, "the rest": 49}, "states_at_the_fermi_level_per_eV_per_atom_of_its_element": {"Y 4d": 1.03, "Ag 4d": 0.051}}, "structure": {"cell": {"a": 9.451, "b": 4.137, "c": 6.2, "beta": 107.23}, "sites": [["Y", "2a", 0, 0, 0], ["Ag", "2c", 0, 0, 0.5], ["Ag", "4i", 0.3287, 0, 0.6536], ["Ag", "4i", 0.3349, 0, 0.1839]], "relaxed_in": "r²SCAN", "starting_structure": "a calculated one from the Alexandria database"}, "ground_state": {"method": "r²SCAN", "program": "our DFT code", "energy_above_hull_meV_per_atom": 84, "magnetic_order": "none"}, "notes_on_the_results": {"notes": ["Within 1.5 eV of the Fermi level the density of states, per eV and atom and averaged over about 0.1 eV, is highest (0.51) at the upper end of that range. Within 1.5 eV of the Fermi level it is lowest (0.24) at −1.45 eV.", "The rest of the states lies in shells that aren't named, such as most elements' outer s, or in no orbital, as between the atoms. At the Fermi level it is so large that the named shells are a poor description. Most metals' empty p shells aren't projected on, so their neighbours' counts and shares take in part of that weight.", "The remaining notes are on the crystal's structure and ground state.", "Another structure of this formula, one from Alexandria in space group F-43m, lies 54 meV per atom below the crystal."]}, "run_times": {"this_property": ["Our DFT code, r²SCAN single point with density of states (6 atoms, 600 k-points, 3,564-point k-mesh for the density of states): 19 s on 16 vCPUs (AMD EPYC)."]}}